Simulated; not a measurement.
{"formula": "ScPt6Sn", "space_group": "P4/mmm", "property": "plasma frequency and Fermi velocity", "method": {"name": "r²SCAN", "program": "The DFT code and BoltzTraP2 26.3.1", "known_error": "In our tests on 28 metals, its plasma frequencies missed the measured ones by 13% in the median and were mostly too high, most of all in the magnets Fe and FeSn, at 1.7 and 2.6 times the measured."}, "notes": ["BoltzTraP2 interpolated the bands from 2465 irreducible k-points. The sums over the Fermi surface are at 300 K, without spin–orbit coupling. The plasma frequency is Drude's, unscreened. All electrons are taken to have one mean free path λ, which isn't calculated. Correlations that make electrons heavier are left out."], "structure": {"cell": {"a": 3.998, "c": 8.021}, "sites": [["Sc", "1a", 0, 0, 0], ["Pt", "1c", 0.5, 0.5, 0], ["Pt", "1d", 0.5, 0.5, 0.5], ["Pt", "4i", 0, 0.5, 0.2456], ["Sn", "1b", 0, 0, 0.5]], "relaxed_in": "r²SCAN", "starting_structure": "a calculated one from the Alexandria database"}, "values": {"plasma_frequency_eV": 3.66, "rms_fermi_velocity_1e5_m_per_s": 4.04, "resistivity_times_mean_free_path_1e-16_ohm_m2": 16.8, "lowest_plasma_frequency_eV": 3.62, "highest_plasma_frequency_eV": 3.73, "resistivity_times_mean_free_path_along_best_axis_1e-16_ohm_m2": 16.3, "resistivity_times_mean_free_path_along_worst_axis_1e-16_ohm_m2": 17.0}, "ground_state": {"method": "r²SCAN", "program": "dft", "energy_above_hull_meV_per_atom": 0, "magnetic_order": "none"}, "notes_on_the_results": {"notes": ["The plasma frequency is 3.62 eV in the ab plane and 3.73 along c, with a root mean square of 3.66. On their own k-mesh, these sums have 0.50 states per eV and atom at the Fermi level.", "The resistivity times λ is 17.0 × 10⁻¹⁶ Ω m² in the ab plane and 16.3 along c, with a harmonic mean of 16.8."]}, "run_times": {"this_property": ["r²SCAN single point with band energies, 2 runs (8 atoms, 384 k-points): 19 s (bands at 164 k-points) and 22 s (bands at 65 k-points) on 4 vCPUs (AMD EPYC).", "r²SCAN single point with band energies, 8 runs (8 atoms, 384 k-points): from 11 s (bands at 320 k-points) to 23 s (bands at 1,232 k-points) on 16 vCPUs (AMD EPYC), summing to 2.1 min.", "BoltzTraP2, band interpolation and Boltzmann transport, 5 runs (8 atoms, 8 bands): from 6 s (369 irreducible k-points) to 47 s (2,465 irreducible k-points) on 4 vCPUs (Intel Xeon), summing to 78 s.", "Together these used 42 vCPU-minutes."]}}